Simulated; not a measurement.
{"formula": "MgFeIr4Ga2", "space_group": "P4/mmm", "property": "surface energy and work function", "of": {"face": "(1 0 0)", "terminations": ["FeIr2Ga, with MgIr2Ga at 2.14 Å beneath it as cut", "MgIr2Ga, with FeIr2Ga at 2.14 Å beneath it as cut"]}, "method": {"name": "r²SCAN on a slab", "program": "dft", "known_error": "In our r²SCAN tests on four faces of Fe and Ni, work functions were 0.25 to 1.0 eV too low, and Fe's mean surface energy matched measurement; other magnets' are untested."}, "notes": ["The slab was started in the crystal's magnetic order, and no other was tried at the face.", "The surface stress is rough: in our test on one face of a metal, it went from 0.8 to 1.9 N/m with the mesh and the thickness.", "The moments are sizes, for each element's outermost atoms, however deep those lie. Each is within a sphere whose radius is about 0.4 of its atom's shortest bond, so a change in that bond at the face changes the value by that alone.", "The cut breaks 15.5 Ir–Ga (2.59 to 2.64 Å), 15.5 Ir–Ir (3.02 Å), 7.7 Fe–Ga (3.02 Å), 7.7 Fe–Ir (2.59 Å), 7.7 Mg–Ga (3.02 Å) and 7.7 Mg–Ir (2.64 Å) bonds per nm², for the two new faces together.", "The slab's two sides differ, so its energy and stress are their means, and any pair of numbers is in the order of the terminations.", "The slab is bare and stoichiometric. A learned potential (PET-OMat) chose its cut and starting positions, from which r²SCAN relaxed it, with its middle held. A reconstruction may have been missed, and no other thickness was tried.", "The values leave out spin–orbit coupling.", "The remaining notes are on the crystal's structure and ground state.", "r²SCAN can give a metal moments that are too large, or that the real one lacks, and can choose the wrong order."], "structure": {"cell": {"a": 4.276, "c": 6.046}, "sites": [["Mg", "1a", 0, 0, 0], ["Fe", "1d", 0.5, 0.5, 0.5], ["Ir", "4i", 0, 0.5, 0.257], ["Ga", "1b", 0, 0, 0.5], ["Ga", "1c", 0.5, 0.5, 0]], "relaxed_in": "r²SCAN", "starting_structure": "a calculated one from the Open Quantum Materials Database", "slab": {"atoms": 24, "thickness_A": 12.8, "surface_cell": {"a": 4.28, "b": 6.05, "gamma": 90.0}}}, "values": {"mean_surface_energy_J_per_m2": 2.1, "work_function_eV": [5.06, 4.59], "mean_tensile_surface_stress_averaged_over_directions_N_per_m": 3.9, "outer_atoms_move_out_from_slab_middle_A": [{"Fe": 0.02, "Ir": -0.09, "Ga": 0.11}, {"Mg": 0.31, "Ir": -0.15, "Ga": 0.12}], "moment_within_spheres_of_topmost_atoms_μB": [{"Fe": 3.41}, {"Fe": 3.3}], "their_moment_within_spheres_in_the_crystal_μB": [{"Fe": 3.39}, {"Fe": 3.39}]}, "ground_state": {"method": "r²SCAN", "program": "dft", "energy_above_hull_meV_per_atom": 0, "magnetic_order": "ferromagnetic"}, "run_times": {"this_property": ["The learned potential PET-OMat, first guess at the structure, which DFT may not use (8 atoms): 6 s on 4 vCPUs (AMD EPYC).", "The learned potential PET-OMat, screening and relaxations of candidate slabs, 4 runs (at most 96 atoms): from 19 s (1 face) to 1.9 min (13 faces) on 16 vCPUs, summing to 3.2 min.", "r²SCAN relaxation in a fixed cell, 6 runs (spin-polarised, cell with vacuum): from 69 s (24 atoms, 54 k-points, 4 steps) to 5.0 min (48 atoms, 25 k-points, 5 steps) on 16 vCPUs (Intel Xeon), summing to 13 min.", "r²SCAN single point, 11 runs (spin-polarised): from 16 s (8 atoms, 1,872 k-points) to 6.2 min (48 atoms, 56 k-points, cell with vacuum) on 16 vCPUs (Intel Xeon), summing to 22 min.", "Together these used 10 vCPU-hours.", "These runs were for 6 cuts of its faces together."]}}